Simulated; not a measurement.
{"series": "surface segregation, as the face changes (dopant: P; its sublattice: anion sites; crystal: AlN; cover: H)", "what_changes": "the face", "about": "These values are gathered from the members' own records, and the series may have further members that aren't given here. A pair of members is compared in the methods that have both. The methods disagree on it if two put it in opposite orders, each by more than any stated margin, and it's otherwise too close to tell if one is within that margin. Signs are counted likewise. A percentage is null where the mean size is within the margin. Agreement between methods doesn't show that they're right.", "quantities": [{"quantity": "the segregation energy from a deep layer to the lowest site in the outermost layer of the atoms that it replaces, with any cover left in place, in eV", "methods_and_checks": ["Plane-wave PAW DFT on slabs in VASP 6.6.1, with no zero-point terms. The structures were relaxed with r²SCAN+rVV10, and any other method is a single point on those. This sort of step missed our check against measurements. Against 6 measured segregation enthalpies on Si(001) and Ge(001), r²SCAN+rVV10 was off by 0.29 eV on average (53% of their mean size), and too low in 4. On the same structures the error was 0.30 eV (53%) in HSE06-D3(BJ), 0.26 eV (47%) in rev-vdW-DF2, 0.28 eV (51%) in RPBE. Of 9 differences over 0.3 eV between those cases, r²SCAN+rVV10 had the right sign in 8, and was off by 0.39 eV (72%) on average. The references are all one laboratory's, from growth that may not have reached equilibrium, and no compound was checked. These checks, and any counts of repeated searches, are from calculations in our DFT code, another code. On our DFT code's structures for 81 cases, VASP's barriers and energies differed from that code's by a mean 0.016 eV in r²SCAN+rVV10 (1.4% of their mean size), by 0.009 eV or less in HSE06-D3(BJ) and RPBE (under 1%), and by 0.031 eV in rev-vdW-DF2 (3%). In the 38 quickest of 64 cases that were repeated whole, r²SCAN+rVV10's values differed by a median 0.013 eV (1%). But three of those searches ended with another path or site, and had values up to fourfold, or 1.5 eV, apart. RPBE has no dispersion term, so can put a state that dispersion binds, as it does a large adsorbed molecule, far too high. The methods' agreement is therefore also counted without it. "], "members": [{"member": "(0001), with one top atom in four uncovered", "note": "Its own record lists a doubt.", "r²SCAN+rVV10": -2.21, "HSE06-D3(BJ)": -1.99, "rev-vdW-DF2": -1.99, "RPBE": -1.95}, {"member": "(0001)-2×2 with N adatoms", "r²SCAN+rVV10": -3.59, "HSE06-D3(BJ)": -3.3, "rev-vdW-DF2": -3.43, "RPBE": -3.47}], "agreement": {"margin": 0.03, "all methods but RPBE": {"on_each_member's_sign": {"agree": 2, "disagree": 0}, "on_each_pair's_order": {"agree": 1, "disagree": 0}}, "all methods": {"on_each_member's_sign": {"agree": 2, "disagree": 0}, "on_each_pair's_order": {"agree": 1, "disagree": 0}}, "HSE06-D3(BJ) against r²SCAN+rVV10": {"on_each_member's_sign": {"agree": 2, "disagree": 0}, "on_each_pair's_order": {"agree": 1, "disagree": 0}, "mean_difference": 0.255, "mean_absolute_difference_as_percent_of_the_mean_size": 8.8, "mean_absolute_difference_in_changes_between_members_as_percent_of_their_mean_size": 5.1}, "rev-vdW-DF2 against r²SCAN+rVV10": {"on_each_member's_sign": {"agree": 2, "disagree": 0}, "on_each_pair's_order": {"agree": 1, "disagree": 0}, "mean_difference": 0.19, "mean_absolute_difference_as_percent_of_the_mean_size": 6.6, "mean_absolute_difference_in_changes_between_members_as_percent_of_their_mean_size": 4.3}, "RPBE against r²SCAN+rVV10": {"on_each_member's_sign": {"agree": 2, "disagree": 0}, "on_each_pair's_order": {"agree": 1, "disagree": 0}, "mean_difference": 0.19, "mean_absolute_difference_as_percent_of_the_mean_size": 6.6, "mean_absolute_difference_in_changes_between_members_as_percent_of_their_mean_size": 10.1}}}, {"quantity": "the segregation energy from a deep layer to the lowest site in the second outermost layer of the atoms that it replaces, with any cover left in place, in eV", "methods_and_checks": ["Plane-wave PAW DFT on slabs in VASP 6.6.1, with no zero-point terms. The structures were relaxed with r²SCAN+rVV10, and any other method is a single point on those. This sort of step missed our check against measurements. Against 6 measured segregation enthalpies on Si(001) and Ge(001), r²SCAN+rVV10 was off by 0.29 eV on average (53% of their mean size), and too low in 4. On the same structures the error was 0.30 eV (53%) in HSE06-D3(BJ), 0.26 eV (47%) in rev-vdW-DF2, 0.28 eV (51%) in RPBE. Of 9 differences over 0.3 eV between those cases, r²SCAN+rVV10 had the right sign in 8, and was off by 0.39 eV (72%) on average. The references are all one laboratory's, from growth that may not have reached equilibrium, and no compound was checked. These checks, and any counts of repeated searches, are from calculations in our DFT code, another code. On our DFT code's structures for 81 cases, VASP's barriers and energies differed from that code's by a mean 0.016 eV in r²SCAN+rVV10 (1.4% of their mean size), by 0.009 eV or less in HSE06-D3(BJ) and RPBE (under 1%), and by 0.031 eV in rev-vdW-DF2 (3%). In the 38 quickest of 64 cases that were repeated whole, r²SCAN+rVV10's values differed by a median 0.013 eV (1%). But three of those searches ended with another path or site, and had values up to fourfold, or 1.5 eV, apart. RPBE has no dispersion term, so can put a state that dispersion binds, as it does a large adsorbed molecule, far too high. The methods' agreement is therefore also counted without it. "], "members": [{"member": "(0001), with one top atom in four uncovered", "note": "Its own record lists a doubt.", "r²SCAN+rVV10": -0.53, "HSE06-D3(BJ)": -0.49, "rev-vdW-DF2": -0.5, "RPBE": -0.54}, {"member": "(0001)-2×2 with N adatoms", "r²SCAN+rVV10": -4.11, "HSE06-D3(BJ)": -4.03, "rev-vdW-DF2": -3.71, "RPBE": -3.68}], "agreement": {"margin": 0.03, "all methods but RPBE": {"on_each_member's_sign": {"agree": 2, "disagree": 0}, "on_each_pair's_order": {"agree": 1, "disagree": 0}}, "all methods": {"on_each_member's_sign": {"agree": 2, "disagree": 0}, "on_each_pair's_order": {"agree": 1, "disagree": 0}}, "HSE06-D3(BJ) against r²SCAN+rVV10": {"on_each_member's_sign": {"agree": 2, "disagree": 0}, "on_each_pair's_order": {"agree": 1, "disagree": 0}, "mean_difference": 0.06, "mean_absolute_difference_as_percent_of_the_mean_size": 2.6, "mean_absolute_difference_in_changes_between_members_as_percent_of_their_mean_size": 1.1}, "rev-vdW-DF2 against r²SCAN+rVV10": {"on_each_member's_sign": {"agree": 2, "disagree": 0}, "on_each_pair's_order": {"agree": 1, "disagree": 0}, "mean_difference": 0.215, "mean_absolute_difference_as_percent_of_the_mean_size": 9.3, "mean_absolute_difference_in_changes_between_members_as_percent_of_their_mean_size": 10.3}, "RPBE against r²SCAN+rVV10": {"on_each_member's_sign": {"agree": 2, "disagree": 0}, "on_each_pair's_order": {"agree": 1, "disagree": 0}, "mean_difference": 0.21, "mean_absolute_difference_as_percent_of_the_mean_size": 9.5, "mean_absolute_difference_in_changes_between_members_as_percent_of_their_mean_size": 12.3}}}]}